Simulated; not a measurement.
{"formula": "YCuSe2", "space_group": "P2_1/c", "property": "refractive index and optical absorption", "method": {"name": "r²SCAN by independent particles, moved to HSE06's gap, without excitons, local fields, phonons or spin–orbit coupling", "program": "dft", "known_error": "In our tests on 54 crystals with direct gaps over 1.2 eV, it missed the refractive index measured below the gap by 3% on average, while Abbe numbers were about a quarter too high, and absorption near the edge was often only half the measured."}, "notes": ["The onsets share the error of HSE06's gap. In our tests on 80 compounds of Cu or Ag, HSE06 missed the measured gap by 0.35 eV on average, and was usually too narrow.", "The remaining notes are on the crystal's structure and ground state.", "r²SCAN puts Cu's and Ag's filled d levels too high, so such a compound's gap is typically 0.6 to 1.1 eV too narrow, and can close."], "caution": "Some of these results are doubtful; see the notes after them.", "values": {"refractive_index_at_long_wavelengths": 2.96, "electronic_permittivity": 8.76, "refractive_index_at_589_nm": 3.4, "refractive_index_at_589_nm_by_polarisation": {"along a": 3.24, "perpendicular to the ab plane": 3.45, "along b": 3.5}, "birefringence_at_long_wavelengths": 0.114, "birefringence_at_589_nm": 0.265, "abbe_number": null, "onset_of_direct_absorption_at_1_per_μm_eV": 1.84, "onset_above_band_gap_eV": 0.05, "onset_of_direct_absorption_at_10_per_μm_eV": 2.52, "direct_absorption_at_589_nm_per_μm": 3.4, "efficiency_of_an_ideal_solar_cell_0.5_μm_thick_by_direct_absorption_percent": 25.1}, "structure": {"cell": {"a": 6.623, "b": 7.291, "c": 7.052, "beta": 96.34}, "sites": [["Y", "4e", 0.1958, 0.0437, 0.3002], ["Cu", "4e", 0.4218, 0.6542, 0.4518], ["Se", "4e", 0.0719, 0.7251, 0.4963], ["Se", "4e", 0.405, 0.1144, 0.7184]], "relaxed_in": "r²SCAN", "starting_structure": "a calculated one from the Open Quantum Materials Database"}, "ground_state": {"method": "r²SCAN", "program": "dft", "energy_above_hull_meV_per_atom": 15, "magnetic_order": "none"}, "notes_on_the_results": {"notes": ["Every transition is moved up by 0.58 eV, which makes the least direct gap 1.79 eV, as in HSE06. That is also its band gap.", "The transition across r²SCAN's least direct gap, at Γ, is allowed: its Kane energy 2|p|²/m is 1.60 eV, as a mean over polarisations. Another strong transition lies only 0.07 eV higher, and isn't counted.", "Some polarisation reaches 1 per μm at 1.80 eV, and at 2.35 eV all of them do, a spread of 0.56 eV. The first polarisation lies at 35° from c and the last at 30° from a, 88° apart.", "Up to 9 eV, the mean ε₂, smoothed by 0.1 eV, has a peak of 10 at 4.2 eV.", "Light of 589 nm lies above the direct gap, so the index there is the real part of a complex one, which we haven't tested and which can change fast with the wavelength. The mean index rises by 0.3327 from 656 to 486 nm, for an Abbe number of 7.2, which doesn't count, since the crystal absorbs at or near those wavelengths.", "Sunlight (AM1.5G) offers 19.9 mA/cm² above the band gap of 1.79 eV, of which a film 500 nm thick on a mirror, with no reflection at its front, absorbs 18.3. With only the radiative loss of a perfect absorber with that gap, a film's efficiency would be 25.1%.", "Spin–orbit coupling, which is left out, narrows the band gap by 0.05 eV, and may move the onsets by as much.", "The remaining notes are on the crystal's structure and ground state.", "Another structure of this formula, one built by analogy with a form of CuScSe₂, in space group C2/m, lies 12 meV per atom below the crystal."]}, "run_times": {"this_property": ["HSE06 single point with band energies (16 atoms, 48 k-points, bands at 1 k-point): 50 s on 16 vCPUs (AMD EPYC).", "r²SCAN single point with independent-particle optics (16 atoms, 54 k-points, 209 bands, k·p interpolation between the k-points): 1.7 min on 4 vCPUs (AMD EPYC).", "r²SCAN single point with independent-particle optics (16 atoms, 54 k-points, 1 k-point for the optics, 43 empty bands): 33 s on 4 vCPUs (AMD EPYC).", "Together these used 22 vCPU-minutes."]}}